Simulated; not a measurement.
{"formula": "BeCdSn2As4", "space_group": "I-42m", "property": "surface energy and band edges", "of": {"face": "(1 0 1)", "terminations": ["half a plane of As, with Sn at 0.45 Å beneath it as cut", "half a plane of As, with Cd at 0.86 Å beneath it as cut"]}, "method": {"name": "r²SCAN+rVV10 on a slab, with HSE06 for the band edges that are marked so", "program": "dft", "known_error": "We haven't tested such a face's values against measurement."}, "notes": ["The surface stress is rough: in our test on one face of a metal, it went from 0.8 to 1.9 N/m with the mesh and the thickness.", "The cut leaves half of one plane on each side, and a face that ends in a whole plane can have very different values.", "The cut breaks 5.3 Sn–As (2.62 Å), 4.0 Cd–As (2.62 Å) and 1.3 Be–As (2.26 Å) bonds per nm², for the two new faces together.", "The slab's two sides differ, so its energy and stress are their means, and any pair of numbers is in the order of the terminations.", "The slab is bare and stoichiometric. A learned potential (PET-OMat) chose its cut and starting positions, from which r²SCAN+rVV10 relaxed it, with its middle held. A reconstruction may have been missed.", "The remaining notes are on the crystal's structure and ground state.", "With spin–orbit coupling a gap in r²SCAN+rVV10 is usually too narrow, so it needn't be nearer the real one than the gap without."], "caution": "Some of these results are doubtful; see the notes after them.", "values": {"mean_surface_energy_J_per_m2": 0.97, "ionisation_energy_eV": null, "electron_affinity_eV": null, "mean_tensile_surface_stress_averaged_over_directions_N_per_m": 1.3, "outer_atoms_move_out_from_slab_middle_A": [{"As": -0.22}, {"As": -0.35}]}, "structure": {"cell": {"a": 5.879, "c": 11.437}, "sites": [["Be", "2a", 0, 0, 0], ["Cd", "2b", 0, 0, 0.5], ["Sn", "4d", 0, 0.5, 0.25], ["As", "8i", 0.2242, 0.2242, 0.1113]], "relaxed_in": "r²SCAN+rVV10", "starting_structure": "a calculated one from the Alexandria database", "slab": {"atoms": 64, "thickness_A": 20.9, "surface_cell": {"a": 7.07, "b": 10.91, "gamma": 101.5}}}, "ground_state": {"method": "r²SCAN+rVV10", "program": "dft", "energy_above_hull_meV_per_atom": 10, "magnetic_order": "none"}, "notes_on_the_results": {"notes": ["Once relaxed, the slab seems to have an electric field inside, which tilts its levels from one face to the other. So its levels are unreliable, and aren't given as values.", "Relaxing moves As atoms by up to 1.4 Å, so the values are of a face that has rearranged, and may no longer end as it was cut.", "The slab has no gap, because its faces have states of their own or charge passes between them. Moments or a larger reconstruction could open a gap and lower the energy.", "The values leave out spin–orbit coupling, which takes the crystal's gap from 0.33 to 0.23 eV, and can move both band edges.", "Another cut of this face, which the learned potential puts about as low or lower, wasn't calculated to the end or failed a check.", "The remaining notes are on the crystal's structure and ground state.", "In r²SCAN+rVV10, a gap as narrow as this crystal's is often half the real one, or less."]}, "run_times": {"this_property": ["The learned potential PET-OMat, first guess at the structure, which DFT may not use (8 atoms): 9 s on 4 vCPUs (Intel Xeon).", "The learned potential PET-OMat, screening and relaxations of candidate slabs, 4 runs (at most 128 atoms): from 47 s (1 face) to 5.8 min (13 faces) on 16 vCPUs, summing to 8.8 min.", "r²SCAN+rVV10 single point, 36 runs: from 15 s (48 atoms, 4 k-points, cell with vacuum) to 7.8 min (128 atoms, 21 k-points, cell with vacuum) on 16 vCPUs (AMD EPYC), summing to 63 min.", "r²SCAN+rVV10 single point, 5 runs: from 18 s (8 atoms, 144 k-points) to 59 s (16 atoms, 120 k-points) on 4 vCPUs (AMD EPYC), summing to 3.0 min.", "r²SCAN+rVV10 single point, 3 runs: from 24 s (8 atoms, 150 k-points) to 59 s (8 atoms, 1,372 k-points) on 4 vCPUs, summing to 1.8 min.", "r²SCAN+rVV10 relaxation in a fixed cell, 11 runs (cell with vacuum): from 28 s (24 atoms, 16 k-points, 6 steps) to 6.2 min (80 atoms, 18 k-points, 7 steps) on 16 vCPUs (AMD EPYC), summing to 27 min.", "r²SCAN+rVV10 single point with band energies (64 atoms, 16 k-points, bands at 16 k-points, cell with vacuum): 2.3 min on 16 vCPUs (AMD EPYC).", "r²SCAN+rVV10 single point with band energies, 2 runs (8 atoms, bands at 1 k-point): 7 s (75 k-points) and 9 s (5×5×5 k-mesh) on 4 vCPUs (AMD EPYC).", "HSE06 single point with band energies (8 atoms, 75 k-points, bands at 1 k-point): 32 s on 16 vCPUs (AMD EPYC).", "HSE06 single point, 4 runs (cell with vacuum): from 57 s (24 atoms, 9 k-points) to 5.3 min (48 atoms, 6 k-points) on 16 vCPUs (AMD EPYC), summing to 13 min.", "Together these used 31 vCPU-hours.", "These runs were for 8 cuts of its faces together."]}}